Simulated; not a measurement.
{"material": "amorphous Al₀.₆Ta₀.₄O₁.₆₃N₀.₁₈ on monolayer MoTe₂", "family": "amorphous insulators on monolayer channels", "design": {"channel": "MoTe2", "host": "Al", "guest": "Ta", "share": 0.4, "nitrogen": 0.1}, "what": "one periodic stack of amorphous Al₀.₆Ta₀.₄O₁.₆₃N₀.₁₈ and monolayer MoTe₂, with two interfaces", "formula": "Al33Mo12Ta22H8N11O92Te24", "method": "A stack is periodic, with one perfect trigonal prismatic sheet of 12 formula units between the two faces of a film of the insulator. The film was melted and quenched alone by the learned potential PET-MAD, with every mass set to 25 u, and four hydrogens on each face, which extra anions balance (two H₂O in an oxide). Restraints kept it within 21 Å, the anions apart, and each hydrogen on an anion near its face. That potential, with D3's dispersion, laid the sheet on the film and set the stack's height. Then r²SCAN+rVV10 relaxed its atoms for up to about eight steps at Γ, and r²SCAN at one other k-point lined up the sheet and the film's middle by the potentials at their atoms. The insulator's edges are medians over 6 cells of the glass alone, which PET-MAD quenched and r²SCAN relaxed. They are from PBE0 with 1/ε∞ of exact exchange, in one snapshot of PET-MAD's zero-point and 300 K vibrations. The sheet is cut from the 2H crystal, as r²SCAN+rVV10 relaxes that. Its edges are the free sheet's in HSE06, each moved as spin–orbit coupling moves r²SCAN's. The code is our DFT code, but for the crystal, the spin–orbit shifts and the glass's ε∞, which are VASP's.", "check_against_measurements": {"summary": "This method failed its check, against 20 barriers for holes by photoemission on MoS₂ and WS₂ of one or more layers. A change of insulator was 1.31 eV off (root mean square), where 0.5 was allowed and predicting no change gives 1.28. The values were 1.0 eV off, and the worst, one each of TiO₂ and ZnO, 2.5 eV. Three changes of channel on silica were 0.95 eV off, against 0.57. Six conduction edges by internal photoemission were from 0.4 eV too low to 1.4 eV too high. These figures are from before hydrogen was tethered to the anions in the melt. The channel's gap, which the barrier for electrons subtracts, is unchecked, as are the density, the permittivity and the bonds.", "properties": {}}, "caveats": ["The barriers rest on the dipoles of the film's faces, which the potential and the assumed amount of hydrogen set, and the standard errors leave that out. The potential feels no long-range field, and nothing keeps a film unpolarised. So a stack's barriers are for the film's middle, between faces whose own can differ by 2 eV. An insulator that is grown on a sheet may meet it quite differently, and its screening of the sheet's gap isn't included.", "A stack has a gap if r²SCAN gives it over 0.3 eV at its one k-point. The others are averaged in, and the mean is unsound if they are the majority.", "By our own rule, a cell is partly crystallised if its cations' strongest Bragg peak is over half a perfect crystal's. Glassy ones have 0.15 to 0.4 of it, and some lie between.", "The hybrid's gaps of these glasses can miss those of real films by about 2 eV either way. Silica's is 9.9 eV against a measured 8.9 (Afanas'ev and Stesmans, 2000).", "The quick quench leaves defects in some films, such as molecules of water, or silicon with under four anions."], "this_stack": {"electron_barrier_ev": 0.946, "hole_barrier_ev": 3.103, "r2scan_gap_at_one_k_point_ev": 1.513}, "mean_of_all_stacks": {"electron_barrier_ev": 0.937, "hole_barrier_ev": 3.118, "percent_with_a_gap": 100.0}, "partly_crystallised": false, "strongest_bragg_peak_of_the_cations": 0.222, "closest_pair_across_without_hydrogen": {"atoms": "Te–N", "angstrom": 3.25}, "hydrogens_on_no_anion": 0, "oxygens_with_two_or_more_hydrogens": 0, "quench_ps": 14.7, "structure_from_learned_potential": {"lattice_angstrom": [[12.271, 0.0, 0.0], [-6.135, 10.627, 0.0], [0.0, 0.0, 27.147]], "sites_fractional": [["Mo", 0.1885, 0.6825, 0.0696], ["Te", 0.8558, 0.3491, 0.0025], ["Te", 0.8546, 0.351, 0.1351], ["Mo", 0.3533, 0.0159, 0.0694], ["Te", 0.0235, 0.6821, 0.0018], ["Te", 0.0214, 0.6845, 0.1341], ["Mo", 0.1879, 0.1822, 0.0693], ["Te", 0.8562, 0.8504, 0.0018], ["Te", 0.8586, 0.8538, 0.1319], ["Mo", 0.3552, 0.5157, 0.0711], ["Te", 0.0232, 0.1849, 0.0022], ["Te", 0.0205, 0.1818, 0.135], ["Mo", 0.5209, 0.8499, 0.0694], ["Te", 0.1905, 0.515, 0.0048], ["Te", 0.1872, 0.516, 0.1365], ["Mo", 0.5213, 0.3494, 0.069], ["Te", 0.19, 0.018, 0.002], ["Te", 0.1861, 0.0145, 0.1356], ["Mo", 0.6885, 0.6836, 0.068], ["Te", 0.3546, 0.3504, 0.0036], ["Te", 0.3548, 0.3474, 0.1361], ["Mo", 0.8552, 0.0186, 0.0673], ["Te", 0.5179, 0.6812, 0.0036], ["Te", 0.5237, 0.6845, 0.1357], ["Mo", 0.6883, 0.1832, 0.0688], ["Te", 0.3533, 0.8495, 0.0035], ["Te", 0.354, 0.8494, 0.1358], ["Mo", 0.8557, 0.5167, 0.068], ["Te", 0.5203, 0.1817, 0.0029], ["Te", 0.5213, 0.1827, 0.1351], ["Mo", 0.0241, 0.8508, 0.0674], ["Te", 0.6878, 0.5156, 0.0021], ["Te", 0.6895, 0.5168, 0.1342], ["Mo", 0.0216, 0.3497, 0.0696], ["Te", 0.6854, 0.0151, 0.0019], ["Te", 0.6895, 0.0171, 0.1346], ["O", 0.4532, 0.5959, 0.6721], ["O", 0.1062, 0.2947, 0.3244], ["Al", 0.8215, 0.4584, 0.7046], ["O", 0.8229, 0.6971, 0.3127], ["Ta", 0.5763, 0.189, 0.571], ["Al", 0.6822, 0.4782, 0.4028], ["O", 0.3739, 0.3739, 0.5208], ["O", 0.1611, 0.102, 0.2832], ["O", 0.5683, 0.1625, 0.5061], ["O", 0.0464, 0.7838, 0.6709], ["O", 0.601, 0.3692, 0.4465], ["O", 0.0604, 0.8547, 0.841], ["Ta", 0.3064, 0.4716, 0.8102], ["O", 0.7608, 0.7326, 0.2293], ["Al", 0.5245, 0.7623, 0.8728], ["Al", 0.9517, 0.2782, 0.3311], ["N", 0.2411, 0.753, 0.8233], ["Al", 0.3623, 0.929, 0.5785], ["O", 0.2603, 0.2799, 0.605], ["Ta", 0.9888, 0.5387, 0.2904], ["O", 0.9588, 0.5842, 0.8216], ["O", 0.7014, 0.3755, 0.841], ["O", 0.4466, 0.8867, 0.3316], ["O", 0.2216, 0.8575, 0.6159], ["Al", 0.9207, 0.717, 0.3631], ["Ta", 0.3727, 0.2995, 0.738], ["Al", 0.3041, 0.5612, 0.6913], ["O", 0.9079, 0.5831, 0.2423], ["Ta", 0.1443, 0.3452, 0.6053], ["O", 0.1382, 0.5647, 0.9008], ["Al", 0.8031, 0.6991, 0.7505], ["Al", 0.3823, 0.0245, 0.7556], ["Ta", 0.2204, 0.2334, 0.3272], ["O", 0.666, 0.576, 0.6246], ["O", 0.2014, 0.2513, 0.7375], ["O", 0.6901, 0.4158, 0.3462], ["O", 0.8, 0.7842, 0.804], ["O", 0.1352, 0.3264, 0.4605], ["O", 0.9224, 0.0172, 0.8271], ["O", 0.8121, 0.8403, 0.4001], ["N", 0.6025, 0.8726, 0.6586], ["O", 0.2176, 0.9196, 0.4351], ["Al", 0.2792, 0.7091, 0.7546], ["Al", 0.4828, 0.7652, 0.3288], ["O", 0.7547, 0.2687, 0.5792], ["O", 0.3658, 0.4491, 0.4234], ["O", 0.9162, 0.0808, 0.4101], ["O", 0.3008, 0.9247, 0.5185], ["O", 0.3785, 0.0906, 0.5857], ["O", 0.9357, 0.8061, 0.5912], ["O", 0.6486, 0.8139, 0.3181], ["O", 0.3913, 0.3347, 0.3167], ["O", 0.7306, 0.7339, 0.7036], ["Al", 0.7086, 0.3033, 0.3123], ["O", 0.9917, 0.6288, 0.3459], ["O", 0.8214, 0.356, 0.752], ["O", 0.2708, 0.6841, 0.6798], ["O", 0.9019, 0.9511, 0.3097], ["Ta", 0.3495, 0.2304, 0.561], ["O", 0.0045, 0.1791, 0.6006], ["N", 0.3924, 0.7857, 0.5709], ["Al", 0.8668, 0.4143, 0.6106], ["Al", 0.7577, 0.8794, 0.8403], ["Al", 0.5597, 0.4323, 0.312], ["O", 0.6033, 0.3273, 0.2702], ["O", 0.6421, 0.7552, 0.5859], ["O", 0.3892, 0.6513, 0.2853], ["Al", 0.0061, 0.0119, 0.5119], ["Al", 0.0384, 0.9482, 0.296], ["O", 0.962, 0.1271, 0.5119], ["Al", 0.4913, 0.7682, 0.4516], ["Al", 0.6881, 0.7046, 0.2925], ["N", 0.1456, 0.0327, 0.5535], ["O", 0.1277, 0.6225, 0.5951], ["O", 0.5951, 0.6819, 0.453], ["Al", 0.2866, 0.8401, 0.4629], ["Ta", 0.5823, 0.8756, 0.5705], ["O", 0.9572, 0.5163, 0.6664], ["O", 0.6156, 0.876, 0.8227], ["Ta", 0.2484, 0.6404, 0.5437], ["N", 0.5268, 0.3198, 0.582], ["O", 0.1165, 0.6727, 0.7376], ["O", 0.8603, 0.5406, 0.5796], ["O", 0.1909, 0.6873, 0.4888], ["Ta", 0.2963, 0.4435, 0.4849], ["O", 0.7209, 0.3908, 0.6553], ["O", 0.4174, 0.8175, 0.8897], ["Ta", 0.8798, 0.1927, 0.5593], ["Al", 0.0964, 0.9172, 0.7178], ["Al", 0.1378, 0.9843, 0.4037], ["Al", 0.5928, 0.4113, 0.6377], ["Al", 0.4983, 0.5794, 0.4022], ["Ta", 0.1184, 0.6796, 0.6593], ["O", 0.4334, 0.8265, 0.7482], ["O", 0.8637, 0.8686, 0.5027], ["N", 0.6773, 0.8009, 0.8966], ["N", 0.2778, 0.5536, 0.7588], ["O", 0.572, 0.5561, 0.2763], ["Al", 0.9689, 0.8986, 0.8057], ["O", 0.9502, 0.3161, 0.3944], ["O", 0.3869, 0.1712, 0.7632], ["Al", 0.3601, 0.9065, 0.8567], ["O", 0.0936, 0.011, 0.4619], ["O", 0.4236, 0.863, 0.4359], ["Ta", 0.1078, 0.924, 0.6098], ["N", 0.3813, 0.5999, 0.8583], ["Ta", 0.8015, 0.9741, 0.3557], ["N", 0.8805, 0.3639, 0.3004], ["O", 0.7414, 0.6196, 0.5123], ["O", 0.1522, 0.3061, 0.8251], ["Al", 0.5019, 0.2135, 0.4579], ["O", 0.7849, 0.544, 0.7489], ["Al", 0.2265, 0.009, 0.4939], ["Al", 0.8039, 0.2054, 0.7344], ["O", 0.6282, 0.1508, 0.3357], ["O", 0.1485, 0.5705, 0.2742], ["O", 0.2966, 0.9705, 0.8948], ["O", 0.3683, 0.6264, 0.4869], ["O", 0.1313, 0.019, 0.6656], ["O", 0.9707, 0.7912, 0.7546], ["O", 0.2069, 0.1389, 0.3818], ["O", 0.4688, 0.101, 0.4129], ["N", 0.5373, 0.0209, 0.6024], ["O", 0.4279, 0.4278, 0.786], ["O", 0.4777, 0.3637, 0.6843], ["O", 0.9766, 0.3608, 0.595], ["O", 0.9425, 0.2032, 0.7521], ["Ta", 0.5984, 0.0267, 0.6713], ["O", 0.8377, 0.1206, 0.324], ["N", 0.2136, 0.463, 0.5513], ["O", 0.3552, 0.1681, 0.4919], ["O", 0.0273, 0.8514, 0.2487], ["O", 0.7586, 0.1775, 0.6716], ["Ta", 0.5348, 0.0144, 0.3774], ["Ta", 0.0519, 0.1667, 0.7827], ["Al", 0.2768, 0.6664, 0.8721], ["O", 0.2195, 0.9169, 0.7525], ["O", 0.59, 0.534, 0.3715], ["O", 0.7461, 0.0346, 0.572], ["O", 0.0632, 0.0202, 0.761], ["O", 0.6566, 0.9694, 0.3949], ["O", 0.0455, 0.8797, 0.3572], ["O", 0.4631, 0.6971, 0.3882], ["O", 0.1851, 0.425, 0.6655], ["Al", 0.8901, 0.7137, 0.2517], ["O", 0.4713, 0.0456, 0.7024], ["Ta", 0.7964, 0.6456, 0.5754], ["O", 0.822, 0.6366, 0.4172], ["O", 0.4595, 0.0043, 0.8092], ["O", 0.8655, 0.2541, 0.495], ["Ta", 0.77, 0.745, 0.4567], ["Ta", 0.9623, 0.2268, 0.4463], ["Ta", 0.6133, 0.7245, 0.6561], ["O", 0.6747, 0.0591, 0.7495], ["Al", 0.8162, 0.4603, 0.7999], ["Al", 0.5523, 0.9405, 0.7826], ["O", 0.5863, 0.8607, 0.5036], ["Ta", 0.0874, 0.7416, 0.8], ["H", 0.6928, 0.662, 0.2123], ["H", 0.2412, 0.5998, 0.2779], ["H", 0.4181, 0.5938, 0.2759], ["H", 0.5536, 0.275, 0.2434], ["H", 0.7013, 0.401, 0.8743], ["H", 0.0646, 0.5642, 0.8882], ["H", 0.6987, 0.7452, 0.9169], ["H", 0.2127, 0.9511, 0.886]]}, "structure_after_r2scan": {"lattice_angstrom": [[12.271, 0.0, 0.0], [-6.135, 10.627, 0.0], [0.0, 0.0, 27.147]], "sites_fractional": [["Mo", 0.2293, 0.7406, 0.0673], ["Te", 0.8949, 0.405, 0.9992], ["Te", 0.8958, 0.4068, 0.1325], ["Mo", 0.3933, 0.0736, 0.0675], ["Te", 0.0644, 0.7407, 0.9998], ["Te", 0.0609, 0.7388, 0.1327], ["Mo", 0.2275, 0.2389, 0.0671], ["Te", 0.8967, 0.9077, 0.0002], ["Te", 0.8963, 0.9082, 0.1321], ["Mo", 0.3925, 0.5699, 0.0679], ["Te", 0.062, 0.2398, 0.0001], ["Te", 0.0608, 0.2402, 0.133], ["Mo", 0.5616, 0.908, 0.068], ["Te", 0.2301, 0.5749, 0.0009], ["Te", 0.2267, 0.5721, 0.1335], ["Mo", 0.5599, 0.4057, 0.066], ["Te", 0.2282, 0.0739, 0.0005], ["Te", 0.2262, 0.0718, 0.134], ["Mo", 0.7289, 0.7404, 0.066], ["Te", 0.3929, 0.4057, 0.0005], ["Te", 0.3943, 0.4039, 0.1338], ["Mo", 0.8946, 0.0739, 0.0661], ["Te", 0.5564, 0.738, 0.0028], ["Te", 0.5614, 0.7389, 0.133], ["Mo", 0.729, 0.2395, 0.0663], ["Te", 0.3961, 0.9092, 0.0021], ["Te", 0.3944, 0.9074, 0.1342], ["Mo", 0.8967, 0.5724, 0.0653], ["Te", 0.5603, 0.2386, 0.0004], ["Te", 0.5624, 0.2406, 0.1325], ["Mo", 0.0625, 0.9065, 0.0664], ["Te", 0.7278, 0.5726, 0.9997], ["Te", 0.7293, 0.5712, 0.1303], ["Mo", 0.0615, 0.4067, 0.0661], ["Te", 0.7265, 0.0715, 0.0001], ["Te", 0.73, 0.0748, 0.1335], ["O", 0.44, 0.5772, 0.6728], ["O", 0.0955, 0.2764, 0.3255], ["Al", 0.8132, 0.4497, 0.7043], ["O", 0.8099, 0.6809, 0.313], ["Ta", 0.5667, 0.1712, 0.5783], ["Al", 0.6727, 0.4591, 0.4065], ["O", 0.3623, 0.3569, 0.5246], ["O", 0.1559, 0.0849, 0.2862], ["O", 0.5425, 0.136, 0.5139], ["O", 0.0436, 0.7767, 0.6703], ["O", 0.5945, 0.3515, 0.4516], ["O", 0.0535, 0.8483, 0.8394], ["Ta", 0.2862, 0.4727, 0.8168], ["O", 0.7545, 0.7325, 0.2322], ["Al", 0.5308, 0.7652, 0.8755], ["Al", 0.9422, 0.2638, 0.3308], ["N", 0.2425, 0.7553, 0.8241], ["Al", 0.35, 0.9086, 0.5802], ["O", 0.2461, 0.2685, 0.6078], ["Ta", 0.9775, 0.5225, 0.2863], ["O", 0.9615, 0.5765, 0.8192], ["O", 0.7053, 0.3605, 0.8404], ["O", 0.436, 0.8707, 0.3352], ["O", 0.2224, 0.8345, 0.6219], ["Al", 0.9097, 0.6957, 0.362], ["Ta", 0.3676, 0.301, 0.7407], ["Al", 0.2921, 0.5456, 0.6934], ["O", 0.8903, 0.5655, 0.2409], ["Ta", 0.1286, 0.3325, 0.6073], ["O", 0.1526, 0.5124, 0.8679], ["Al", 0.7972, 0.6898, 0.7496], ["Al", 0.3755, 0.0273, 0.7578], ["Ta", 0.2102, 0.2157, 0.33], ["O", 0.6707, 0.5665, 0.6194], ["O", 0.1957, 0.2418, 0.7315], ["O", 0.6788, 0.396, 0.3502], ["O", 0.7942, 0.7794, 0.8009], ["O", 0.1243, 0.3096, 0.463], ["O", 0.917, 0.0123, 0.8224], ["O", 0.799, 0.8285, 0.4038], ["N", 0.59, 0.8546, 0.6604], ["O", 0.2115, 0.9099, 0.4362], ["Al", 0.2836, 0.7134, 0.7503], ["Al", 0.4715, 0.749, 0.3322], ["O", 0.7439, 0.2572, 0.579], ["O", 0.3561, 0.4326, 0.4261], ["O", 0.9095, 0.0686, 0.4093], ["O", 0.277, 0.9047, 0.5223], ["O", 0.3282, 0.0544, 0.5942], ["O", 0.9632, 0.7933, 0.584], ["O", 0.6381, 0.8001, 0.3197], ["O", 0.3818, 0.3175, 0.322], ["O", 0.7217, 0.717, 0.7016], ["Al", 0.6986, 0.289, 0.3133], ["O", 0.9818, 0.6105, 0.3428], ["O", 0.8164, 0.3469, 0.7501], ["O", 0.2679, 0.6741, 0.68], ["O", 0.8976, 0.9399, 0.3126], ["Ta", 0.3235, 0.2071, 0.564], ["O", 0.992, 0.1646, 0.5981], ["N", 0.3824, 0.7723, 0.5686], ["Al", 0.858, 0.4026, 0.6112], ["Al", 0.7562, 0.8794, 0.8366], ["Al", 0.5498, 0.417, 0.3154], ["O", 0.5951, 0.3177, 0.2726], ["O", 0.6151, 0.7326, 0.5857], ["O", 0.3679, 0.6326, 0.2917], ["Al", 0.9873, 0.9923, 0.5139], ["Al", 0.0314, 0.9313, 0.2976], ["O", 0.9375, 0.1032, 0.5103], ["Al", 0.4796, 0.7516, 0.4547], ["Al", 0.6755, 0.6899, 0.2926], ["N", 0.1352, 0.0341, 0.5522], ["O", 0.1198, 0.6058, 0.5958], ["O", 0.5853, 0.6619, 0.457], ["Al", 0.2743, 0.826, 0.4653], ["Ta", 0.5708, 0.8611, 0.5715], ["O", 0.9486, 0.5063, 0.6664], ["O", 0.6083, 0.869, 0.8216], ["Ta", 0.2361, 0.6247, 0.5439], ["N", 0.5013, 0.2858, 0.5895], ["O", 0.1182, 0.6724, 0.7372], ["O", 0.8593, 0.5256, 0.5766], ["O", 0.1777, 0.6708, 0.4892], ["Ta", 0.2861, 0.4262, 0.4874], ["O", 0.7144, 0.3812, 0.6544], ["O", 0.4175, 0.8178, 0.8903], ["Ta", 0.8657, 0.1786, 0.5585], ["Al", 0.0906, 0.9081, 0.7163], ["Al", 0.1214, 0.9642, 0.4052], ["Al", 0.5849, 0.4028, 0.6381], ["Al", 0.49, 0.5628, 0.4056], ["Ta", 0.1129, 0.6696, 0.66], ["O", 0.4354, 0.8449, 0.7414], ["O", 0.8454, 0.8433, 0.5092], ["N", 0.6882, 0.8104, 0.8949], ["N", 0.2785, 0.5582, 0.761], ["O", 0.558, 0.5405, 0.2805], ["Al", 0.9636, 0.8932, 0.8029], ["O", 0.9422, 0.3029, 0.3944], ["O", 0.3758, 0.1707, 0.7679], ["Al", 0.3555, 0.9064, 0.8596], ["O", 0.0679, 0.9777, 0.4635], ["O", 0.4119, 0.8462, 0.4396], ["Ta", 0.1297, 0.9256, 0.6081], ["N", 0.3955, 0.6062, 0.8591], ["Ta", 0.7928, 0.9607, 0.3562], ["N", 0.8696, 0.3487, 0.3], ["O", 0.7384, 0.5973, 0.5106], ["O", 0.1386, 0.2875, 0.8219], ["Al", 0.4909, 0.1965, 0.4632], ["O", 0.7799, 0.5347, 0.7497], ["Al", 0.21, 0.9938, 0.4948], ["Al", 0.7943, 0.1951, 0.7317], ["O", 0.6168, 0.1354, 0.3366], ["O", 0.1296, 0.5436, 0.2633], ["O", 0.2875, 0.9666, 0.8967], ["O", 0.3575, 0.6092, 0.489], ["O", 0.1254, 0.0082, 0.6634], ["O", 0.9651, 0.7814, 0.7534], ["O", 0.1887, 0.1202, 0.3856], ["O", 0.4649, 0.0879, 0.4175], ["N", 0.5162, 0.0013, 0.6072], ["O", 0.4005, 0.4174, 0.7914], ["O", 0.4832, 0.3688, 0.6895], ["O", 0.9629, 0.3444, 0.5971], ["O", 0.9343, 0.1934, 0.7456], ["Ta", 0.5736, 0.0037, 0.6777], ["O", 0.8254, 0.1058, 0.3243], ["N", 0.203, 0.4479, 0.5532], ["O", 0.3416, 0.1508, 0.4944], ["O", 0.0182, 0.8321, 0.2515], ["O", 0.7333, 0.153, 0.6708], ["Ta", 0.5266, 0.0015, 0.3795], ["Ta", 0.0456, 0.1595, 0.7771], ["Al", 0.2859, 0.6677, 0.8695], ["O", 0.2148, 0.9121, 0.7528], ["O", 0.5804, 0.515, 0.3757], ["O", 0.7286, 0.0241, 0.5732], ["O", 0.0584, 0.0108, 0.7578], ["O", 0.6499, 0.9605, 0.397], ["O", 0.0334, 0.8588, 0.3586], ["O", 0.4577, 0.6831, 0.3917], ["O", 0.1675, 0.4136, 0.6674], ["Al", 0.8769, 0.6983, 0.2512], ["O", 0.4641, 0.0564, 0.7039], ["Ta", 0.8066, 0.6384, 0.5717], ["O", 0.8139, 0.6216, 0.417], ["O", 0.4523, 0.0022, 0.8111], ["O", 0.8576, 0.2453, 0.495], ["Ta", 0.7601, 0.7277, 0.4584], ["Ta", 0.9525, 0.2131, 0.4462], ["Ta", 0.5998, 0.707, 0.656], ["O", 0.6668, 0.0543, 0.7517], ["Al", 0.8163, 0.4517, 0.7993], ["Al", 0.5453, 0.94, 0.7854], ["O", 0.5798, 0.8479, 0.5045], ["Ta", 0.0872, 0.7393, 0.8001], ["H", 0.6976, 0.6909, 0.2051], ["H", 0.2135, 0.5801, 0.2795], ["H", 0.3932, 0.5731, 0.2809], ["H", 0.5603, 0.2831, 0.2409], ["H", 0.6959, 0.3798, 0.8737], ["H", 0.0721, 0.507, 0.861], ["H", 0.7187, 0.769, 0.919], ["H", 0.2056, 0.9518, 0.8872]]}, "definitions": "The barrier for holes is the channel's valence edge less the insulator's, and that for electrons is the insulator's conduction edge less the channel's. By our own rule, the glass's valence edge passes over one filled level for every 20 anions, which in oxides usually puts it 0.2 to 0.7 eV under the highest, and with nitrogen can put it further. Its conduction edge passes over up to as many empty levels that are spread over fewer than ten atoms.", "run_times": ["r²SCAN and HSE06 on the channel in our DFT code, 2 runs (3 to 12 atoms): 17 to 235 s each on 16 vCPUs (AMD EPYC, Intel Xeon).", "melt, quench and vibrations of the glass with PET-MAD, 6 runs (112 atoms): 1,071 to 1,195 s each on 4 vCPUs (Intel Xeon).", "r²SCAN relaxation of the glass in our DFT code, 6 runs (112 atoms): 168 to 369 s each on 16 vCPUs (AMD EPYC, Intel Xeon).", "levels of the glass in our DFT code, once with HSE06 and twice with dielectric-dependent PBE0, 6 runs (112 atoms): 182 to 324 s each on 16 vCPUs (AMD EPYC).", "melt and quench of the film with PET-MAD, 16 runs (166 atoms): 1,031 to 3,169 s each on 4 vCPUs (AMD EPYC, Intel Xeon).", "relaxation of the sheet on the film with PET-MAD and D3, 16 runs (202 atoms): 475 to 1,408 s each on 4 vCPUs (AMD EPYC, Intel Xeon).", "r²SCAN+rVV10 relaxation of the stack in our DFT code, 16 runs (202 atoms): 98 to 192 s each on 16 vCPUs (AMD EPYC, Intel Xeon)."]}